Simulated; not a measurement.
{"material": "Pnma Pt₃Ge₂(101) on P6₃/mcm Sc₅Si₃(0001)", "family": "joints between two conductors", "design": {"substrate": "Sc5Si3", "film": "Pt3Ge2", "fit": 1}, "method": "One abrupt interface between two stoichiometric slabs in vacuum, at 0 K, with the film strained to the substrate. Indices are on the axes of each space group's standard setting. Each crystal was relaxed beforehand in r²SCAN+rVV10 in VASP. The learned potential PET-MAD ranked its faces and endings, and with D3 chose the arrangement, and but for magnetic metals and some other magnets set the film's thinning and inner displacements and each slab's far face, which DFT holds as they are. r²SCAN+rVV10 in our DFT code (PAW, 480 eV, dipole correction) relaxed up to 6 Å on each side of the interface, and the same atoms of each slab alone, for up to three pairs of endings. The values are those of the pair with the highest work of separation less the cost of its two cuts, which is the potential's less what the bare slabs gain in DFT.", "check_against_measurements": {"summary": "The works were compared with published values for 30 pairs. The 6 pairs of solid elements, whose values rest on estimated surface energies, were 0.27 J/m² off (root mean square), but the 24 of a metal on a carbide, nitride or boride, mostly measured as liquid drops and then raised by 28% (the median by which the solid metals' calculated surface energies exceed their liquids' measured surface tensions), were 1.3 J/m² too high on average, and their differences hardly beat predicting none (1.15 against 1.26 J/m²). The work functions of 41 faces, nearly all of elements, were 0.31 eV off, and 0.11 eV too low on average. Works between other compounds, and the distance, are unchecked. About a fifth of the library was added after this comparison: most of its magnets, ordered alloys and semimetals, every crystal of over 24 atoms, and those with Pr, Nd or a noble gas.", "properties": {"work of separation": {"bar": "missed, with an error in a change of 1.18 J/m², against a bar of 0.45 and 1.44 for predicting no change", "least_change_taken_as_resolved": "1.45 J/m²"}, "contact potential": {"bar": "missed, with an error in a change of 0.41 eV, against a bar of 0.30 and 0.82 for predicting no change", "least_change_taken_as_resolved": "0.45 eV"}}}, "warnings": ["Only those faces of Pt₃Ge₂ that have small cells were tried, so it may have one of lower energy.", "Nothing tests how far the two crystals would react in time, or whether this interface could be grown. Other faces, endings or oxygen contents can give very different values."], "caution": "Some of these results are doubtful; see the notes after them.", "substrate": {"formula": "Sc5Si3", "space_group": "P6_3/mcm", "lattice_lengths_A": [7.882, 7.882, 5.826], "face": "(0001)", "cells_in_the_ending": 1, "outer_planes_before_relaxing": "Sc₂, Sc₃Si₃ at 1.5 Å, Sc₂ at 2.9 Å", "on_the_relaxed_bare_face": "each element's outermost atom lies at a depth of 0.0 Å for Sc and 1.3 Å for Si", "bare_work_function_eV": 2.47}, "film": {"formula": "Pt3Ge2", "space_group": "Pnma", "lattice_lengths_A": [12.284, 7.568, 6.879], "face": "(101)", "cells_in_the_ending": 1, "outer_planes_before_relaxing": "Ge, Pt₃ at 0.4 Å, Pt₂ at 0.9 Å, Pt₂Ge₄ at 1.4 Å (the cut goes through a plane of Ge₄, and leaves it partly filled, with Ge)", "on_the_relaxed_bare_face": "each element's outermost atom lies at a depth of 0.0 Å for Ge and 0.4 Å for Pt", "note": "The lattice lengths are the unstrained crystal's, and the bare levels the strained film's.", "bare_work_function_eV": 5.14}, "fit": "1 cell of Pt₃Ge₂(101) on 2 of Sc₅Si₃(0001), with [010] along [11-20], in 107.6 Å² and 144 atoms; the film is strained by +4.2% and −3.0% in the plane and −0.6% along its normal", "values": {"work_of_separation_J_per_m2": 3.59, "shortest_distance_across_A": 2.37, "contact_potential_eV": 2.66}, "standard_errors": {"work_of_separation_J_per_m2": 0.09, "contact_potential_eV": 0.11, "shortest_distance_across_A": 0.07}, "definitions": {"work_of_separation_J_per_m2": "The energy to part the interface into two relaxed slabs, with the film still strained.", "shortest_distance_across_A": "The shortest distance between an atom of the substrate and one of the film.", "contact_potential_eV": "The film's work function less the substrate's, on the bare faces that join.", "standard_errors": "Rough allowances for tied endings, a field in a slab, charge in r²SCAN's bands or a semimetal's gap on the k-mesh. They aren't statistical, and leave out the method's own error."}, "search": ["the learned potential PET-MAD, with D3's dispersion, relaxed 96 placings of 9 pairs of endings, and has a work of separation of 3.74 J/m² for this one", "Sc₅Si₃ ends, before relaxing and in one cell of its face, in Sc₂, Sc₃Si₃ at 1.5 Å, Sc₂ at 2.9 Å", "Pt₃Ge₂ ends, before relaxing and in one cell of its face, in Ge, Pt₃ at 0.4 Å, Pt₂ at 0.9 Å, Pt₂Ge₄ at 1.4 Å (the cut goes through a plane of Ge₄, and leaves it partly filled, with Ge)"], "other_endings": ["in the same DFT with Pt₃Ge₂ ending in Ge₃, Pt₃ at 0.4 Å, Pt₃ at 1.0 Å, Ge₄ at 1.5 Å (the cut goes through a plane of Ge₄, and leaves it partly filled, with Ge₃), which ranks 0.15 J/m² behind: contact potential +2.45 eV and work of separation 3.42 J/m², with a bare work function of 4.92 eV for Pt₃Ge₂ and Ge–Si nearest across (its joined cell's furthest atom, of Pt, moved 2.70 Å; less sure, for a rearranged joined cell and the start of a reaction or of mixing)", "in the same DFT with Pt₃Ge₂ ending in PtGe₃, Pt₂ at 0.5 Å, Pt₃ at 1.0 Å, Ge₄ at 1.5 Å (the cut goes through a plane of Pt₂Ge₄, and leaves it partly filled, with PtGe₃), which ranks 0.37 J/m² behind: contact potential +2.45 eV and work of separation 3.20 J/m², with a bare work function of 4.92 eV for Pt₃Ge₂ and Ge–Si nearest across (its joined cell's furthest atom, of Ge, moved 2.54 Å; less sure, for a rearranged joined cell)", "another pair of endings ties with the first, in this ranking or in the potential's alone, so its values could have come first"], "bonding": "shortest distance across 2.37 Å (Pt–Si, the film's atom first); contacts within 1.17 times their covalent radii and 0.7 Å of both atoms' shortest: Pt–Si 3.7 per nm² at 2.37–2.55 Å, Ge–Si 0.9 per nm² at 2.47 Å, Pt–Sc 24.2 per nm² at 2.62–3.21 Å, Ge–Sc 13.0 per nm² at 2.76–3.25 Å", "structure": {"cell_A": [[7.882, 0.0, 0.0], [0.0, 13.653, 0.0], [0.0, 0.0, 35.84]], "symbols": "Sc Sc Sc Si Si Si Sc Sc Sc Sc Sc Si Si Si Sc Sc Sc Sc Sc Si Si Si Sc Sc Sc Sc Sc Si Si Si Sc Sc Sc Sc Sc Si Si Si Sc Sc Sc Sc Sc Si Si Si Sc Sc Sc Sc Sc Si Si Si Sc Sc Sc Sc Sc Si Si Si Sc Sc Ge Ge Ge Pt Pt Pt Pt Pt Pt Ge Ge Ge Ge Pt Pt Pt Pt Pt Pt Ge Ge Ge Pt Ge Pt Pt Pt Pt Ge Pt Ge Ge Ge Pt Pt Pt Pt Pt Pt Ge Ge Ge Ge Pt Pt Pt Pt Pt Pt Ge Ge Ge Ge Pt Pt Pt Pt Pt Pt Ge Ge Ge Pt Ge Pt Pt Pt Pt Ge Pt Ge Ge Ge Pt Pt Pt Pt Pt Pt Ge", "substrate_atoms": 64, "positions_from_the_learned_potential_A": [[6.85, 1.79, 6.89], [6.0, 6.82, 6.88], [2.91, 5.04, 6.9], [5.43, 4.25, 6.92], [4.9, 0.0, 6.93], [1.49, 2.57, 6.92], [3.94, 2.28, 8.08], [7.88, 4.55, 8.08], [4.91, 5.15, 9.66], [2.0, 6.83, 9.66], [0.97, 1.68, 9.66], [6.34, 2.68, 9.64], [3.09, 0.0, 9.63], [2.4, 4.15, 9.64], [7.88, 4.55, 11.08], [3.94, 2.28, 11.08], [6.92, 1.65, 12.57], [5.87, 6.82, 12.58], [3.02, 5.18, 12.51], [5.53, 4.14, 12.55], [4.72, 0.0, 12.59], [1.55, 2.71, 12.49], [3.91, 2.37, 13.97], [0.07, 4.55, 13.99], [4.95, 5.17, 15.49], [2.04, 6.83, 15.32], [0.97, 1.71, 15.52], [6.31, 2.77, 15.22], [3.12, 0.06, 15.03], [2.42, 4.14, 15.34], [0.21, 4.58, 17.09], [3.92, 2.35, 17.13], [2.91, 8.62, 6.89], [2.06, 13.65, 6.88], [6.85, 11.87, 6.9], [1.49, 11.07, 6.92], [0.96, 6.83, 6.93], [5.43, 9.4, 6.92], [7.88, 9.1, 8.08], [3.94, 11.37, 8.08], [0.97, 11.97, 9.66], [5.94, 0.0, 9.66], [4.91, 8.51, 9.66], [2.39, 9.5, 9.64], [7.03, 6.83, 9.63], [6.34, 10.98, 9.64], [3.94, 11.38, 11.08], [7.88, 9.1, 11.08], [3.0, 8.49, 12.49], [1.88, 0.01, 12.48], [6.89, 11.99, 12.52], [1.54, 10.97, 12.48], [0.86, 6.83, 12.54], [5.51, 9.51, 12.59], [0.09, 9.08, 14.0], [3.87, 11.29, 14.01], [0.94, 12.01, 15.22], [5.85, 0.04, 15.48], [4.9, 8.43, 15.48], [2.31, 9.59, 15.64], [7.15, 6.81, 15.36], [6.3, 10.87, 15.19], [4.31, 11.15, 17.16], [7.69, 9.12, 17.1], [7.48, 12.7, 28.89], [5.38, 2.27, 28.96], [1.71, 2.27, 28.95], [3.54, 9.48, 28.22], [1.93, 13.52, 28.23], [5.15, 13.52, 28.24], [1.03, 10.86, 27.97], [6.05, 10.85, 27.96], [7.48, 1.36, 27.93], [5.63, 8.46, 27.51], [1.45, 8.47, 27.51], [3.54, 11.77, 27.6], [7.48, 5.16, 27.27], [3.54, 1.96, 27.24], [1.93, 6.03, 26.93], [5.15, 6.03, 26.92], [1.13, 3.33, 26.65], [5.95, 3.33, 26.65], [7.48, 7.35, 26.19], [3.54, 4.25, 26.17], [5.66, 0.88, 25.97], [1.42, 0.88, 25.97], [3.54, 8.01, 25.8], [7.48, 11.12, 25.93], [2.06, 12.02, 25.44], [5.02, 12.03, 25.44], [1.14, 9.32, 25.02], [5.94, 9.33, 25.03], [3.54, 10.17, 24.55], [7.48, 13.25, 24.67], [5.4, 6.88, 24.47], [1.68, 6.87, 24.47], [7.48, 3.52, 24.5], [3.54, 0.54, 24.47], [2.03, 4.39, 24.03], [5.05, 4.4, 24.03], [1.1, 1.7, 23.54], [5.98, 1.71, 23.55], [7.48, 5.77, 23.41], [3.54, 2.58, 23.07], [7.48, 9.54, 23.02], [5.32, 12.91, 23.02], [1.76, 12.91, 23.02], [3.54, 6.58, 22.91], [2.09, 10.39, 22.44], [5.04, 10.42, 22.43], [1.12, 7.72, 21.95], [6.07, 7.8, 21.8], [7.52, 11.75, 22.02], [6.03, 5.34, 21.4], [1.29, 5.26, 21.45], [3.61, 8.55, 21.45], [7.29, 2.09, 21.46], [3.56, 12.6, 21.21], [1.78, 2.77, 21.09], [3.81, 4.42, 21.27], [1.03, 0.15, 20.75], [6.06, 0.04, 20.75], [7.52, 4.13, 19.85], [3.3, 1.08, 19.94], [5.24, 11.19, 20.0], [1.7, 11.42, 20.09], [4.36, 6.64, 19.76], [7.49, 7.89, 19.79], [2.17, 8.97, 19.5], [5.09, 9.11, 18.59], [1.28, 6.31, 18.83], [6.21, 6.77, 17.58], [3.26, 7.61, 17.67], [7.46, 10.33, 19.52], [5.39, 4.55, 18.39], [2.69, 4.26, 18.93], [7.5, 0.25, 18.66], [1.72, 11.06, 17.66], [1.47, 2.0, 18.32], [5.23, 2.53, 19.87], [7.0, 12.01, 17.24], [4.84, 13.61, 18.22], [6.67, 2.27, 17.51], [2.46, 13.46, 17.38]], "relaxed_positions_A": [[6.85, 1.79, 6.89], [6.0, 6.82, 6.88], [2.91, 5.04, 6.9], [5.43, 4.25, 6.92], [4.9, 0.0, 6.93], [1.49, 2.57, 6.92], [3.94, 2.28, 8.08], [7.88, 4.55, 8.08], [4.91, 5.15, 9.66], [2.0, 6.83, 9.66], [0.97, 1.68, 9.66], [6.34, 2.68, 9.64], [3.09, 0.0, 9.63], [2.4, 4.15, 9.64], [7.88, 4.55, 11.08], [3.94, 2.28, 11.08], [6.92, 1.65, 12.6], [5.88, 6.83, 12.59], [3.01, 5.18, 12.52], [5.53, 4.15, 12.55], [4.7, 0.01, 12.66], [1.55, 2.72, 12.49], [3.9, 2.42, 13.97], [0.09, 4.56, 14.0], [4.97, 5.17, 15.5], [2.05, 6.85, 15.35], [0.98, 1.73, 15.57], [6.31, 2.76, 15.24], [3.13, 0.07, 14.97], [2.43, 4.18, 15.41], [0.22, 4.63, 17.17], [3.98, 2.36, 17.15], [2.91, 8.62, 6.89], [2.06, 13.65, 6.88], [6.85, 11.87, 6.9], [1.49, 11.07, 6.92], [0.96, 6.83, 6.93], [5.43, 9.4, 6.92], [7.88, 9.1, 8.08], [3.94, 11.37, 8.08], [0.97, 11.97, 9.66], [5.94, 0.0, 9.66], [4.91, 8.51, 9.66], [2.39, 9.5, 9.64], [7.03, 6.83, 9.63], [6.34, 10.98, 9.64], [3.94, 11.38, 11.08], [7.88, 9.1, 11.08], [3.01, 8.49, 12.46], [1.87, 0.02, 12.47], [6.88, 11.99, 12.54], [1.54, 10.97, 12.49], [0.86, 6.83, 12.53], [5.52, 9.52, 12.6], [0.13, 9.09, 14.01], [3.86, 11.26, 14.04], [0.96, 12.02, 15.25], [5.84, 0.03, 15.52], [4.9, 8.41, 15.46], [2.32, 9.6, 15.67], [7.17, 6.81, 15.37], [6.31, 10.84, 15.22], [4.4, 11.12, 17.28], [7.66, 9.16, 17.09], [7.4, 12.7, 28.96], [5.31, 2.27, 29.03], [1.64, 2.27, 29.03], [3.47, 9.48, 28.3], [1.86, 13.52, 28.31], [5.08, 13.52, 28.31], [0.96, 10.86, 28.04], [5.97, 10.85, 28.03], [7.41, 1.35, 28.01], [5.56, 8.46, 27.59], [1.37, 8.47, 27.58], [3.47, 11.76, 27.68], [7.41, 5.16, 27.35], [3.47, 1.96, 27.31], [1.86, 6.03, 27.0], [5.08, 6.03, 27.0], [1.06, 3.33, 26.72], [5.88, 3.33, 26.72], [7.41, 7.34, 26.27], [3.47, 4.25, 26.24], [5.59, 0.88, 26.04], [1.34, 0.88, 26.04], [3.47, 8.01, 25.87], [7.41, 11.12, 26.0], [1.99, 12.02, 25.51], [4.94, 12.03, 25.51], [1.07, 9.31, 25.1], [5.87, 9.32, 25.1], [3.47, 10.16, 24.62], [7.41, 13.25, 24.74], [5.32, 6.88, 24.55], [1.61, 6.87, 24.55], [7.41, 3.52, 24.58], [3.46, 0.54, 24.54], [1.96, 4.39, 24.1], [4.97, 4.39, 24.11], [1.03, 1.7, 23.62], [5.9, 1.71, 23.62], [7.41, 5.77, 23.49], [3.47, 2.58, 23.15], [7.41, 9.54, 23.09], [5.24, 12.91, 23.09], [1.68, 12.91, 23.09], [3.46, 6.52, 22.98], [2.01, 10.37, 22.52], [4.99, 10.38, 22.56], [1.07, 7.69, 22.03], [6.01, 7.79, 21.8], [7.43, 11.76, 22.05], [6.07, 5.35, 21.41], [1.28, 5.22, 21.56], [3.54, 8.53, 21.52], [7.25, 2.03, 21.5], [3.5, 12.54, 21.34], [1.75, 2.71, 21.16], [3.87, 4.35, 21.36], [1.0, 0.09, 20.78], [5.96, 0.04, 20.77], [7.54, 4.11, 19.88], [3.32, 1.02, 20.04], [5.31, 11.2, 20.2], [1.68, 11.38, 20.14], [4.31, 6.53, 19.75], [7.5, 7.85, 19.82], [2.14, 8.95, 19.5], [5.03, 9.1, 18.82], [1.35, 6.24, 19.01], [6.14, 6.86, 17.54], [3.28, 7.57, 17.72], [7.46, 10.29, 19.49], [5.4, 4.6, 18.44], [2.71, 4.15, 19.07], [7.51, 0.26, 18.69], [1.8, 11.05, 17.7], [1.52, 1.95, 18.37], [5.21, 2.54, 19.86], [7.05, 12.0, 17.27], [4.88, 13.62, 18.24], [6.72, 2.3, 17.53], [2.52, 13.44, 17.35]], "largest_force_eV_per_A": 0.038}, "notes_on_the_results": {"warnings": ["The joined cell has rearranged, moving an atom of Pt in Pt₃Ge₂ by 2.3 Å, and another search could end elsewhere."]}, "run_times": ["structure search with the learned potential PET-MAD and D3 (144 atoms): 619 s on 16 vCPUs (AMD EPYC).", "r²SCAN+rVV10 relaxation of a slab in our DFT code, 7 runs (64 to 144 atoms): 76 to 595 s each on 16 vCPUs (AMD EPYC, Intel Xeon).", "r²SCAN+rVV10 single point of a slab in our DFT code, 3 runs (144 atoms): 150 to 206 s each on 60 vCPUs (AMD EPYC, Intel Xeon).", "r²SCAN+rVV10 single point of a slab in our DFT code, 4 runs (64 to 80 atoms): 129 to 221 s each on 16 vCPUs (Intel Xeon)."]}